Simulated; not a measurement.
{"formula": "C16H10S2", "space_group": "P-1", "property": "refractive index and optical absorption", "method": {"name": "r²SCAN+rVV10 by independent particles, moved to HSE06's gap, without excitons, local fields, phonons or spin–orbit coupling", "program": "dft", "known_error": "In our tests on three crystals of molecules or rare-gas atoms the refractive index was 6 to 9% too high, partly because their relaxed cells are denser than the measured ones."}, "notes": ["Local fields, which are strong in a molecule or a molecular ion, would lower the index most along its bonds, and can halve the birefringence.", "The onsets rest on HSE06's gap, which is too narrow in such crystals, and leave out excitons, which lower a real edge and so take back much of that error, or reverse it. In our two tests, that gap lay 0.3 and 0.4 eV above the measured edge of absorption.", "Coordinates of k are in the reciprocal axes of the conventional cell.", "The remaining notes are on the crystal's structure and ground state.", "In a crystal of molecules, the gap in r²SCAN+rVV10 was typically 35 to 45% narrower than by G₀W₀ in our tests."], "structure": {"cell": {"a": 5.83, "b": 8.574, "c": 13.056, "alpha": 95.41, "beta": 99.01, "gamma": 104.2}, "sites": [["C", "2i", 0.0083, 0.4962, 0.316], ["C", "2i", 0.0593, 0.31, 0.4406], ["C", "2i", 0.1564, 0.4399, 0.389], ["C", "2i", 0.1538, 0.9471, 0.3093], ["C", "2i", 0.1902, 0.761, 0.582], ["C", "2i", 0.2023, 0.7381, 0.0731], ["C", "2i", 0.2122, 0.2509, 0.5138], ["C", "2i", 0.2393, 0.5754, 0.7055], ["C", "2i", 0.2454, 0.9135, 0.2363], ["C", "2i", 0.2949, 0.6833, 0.9896], ["C", "2i", 0.3383, 0.7036, 0.654], ["C", "2i", 0.3454, 0.2003, 0.5747], ["C", "2i", 0.3229, 0.1213, 0.9415], ["C", "2i", 0.345, 0.8638, 0.1505], ["C", "2i", 0.4161, 0.0656, 0.8584], ["C", "2i", 0.4665, 0.2482, 0.0175], ["H", "2i", 0.017, 0.684, 0.079], ["H", "2i", 0.0853, 0.5964, 0.2763], ["H", "2i", 0.0732, 0.9764, 0.3738], ["H", "2i", 0.1374, 0.0661, 0.9467], ["H", "2i", 0.1818, 0.587, 0.9301], ["H", "2i", 0.2676, 0.86, 0.5414], ["H", "2i", 0.3485, 0.4963, 0.406], ["H", "2i", 0.3036, 0.9675, 0.7997], ["H", "2i", 0.4676, 0.1586, 0.6282], ["H", "2i", 0.5304, 0.7597, 0.6709], ["S", "2i", 0.3288, 0.3123, 0.12], ["S", "2i", 0.4223, 0.4906, 0.7945]], "relaxed_in": "r²SCAN+rVV10", "starting_structure": "a measured one from the Crystallography Open Database"}, "values": {"refractive_index_at_long_wavelengths": 1.95, "electronic_permittivity": 3.8, "refractive_index_at_589_nm": 2.04, "refractive_index_at_589_nm_by_polarisation": {"at 21° from b": 1.87, "at 9° from a": 2.09, "nearly perpendicular to the ab plane": 2.16}, "birefringence_at_long_wavelengths": 0.231, "birefringence_at_589_nm": 0.29, "abbe_number": 13, "onset_of_direct_absorption_at_1_per_μm_eV": 3.76, "onset_above_band_gap_eV": 0.07, "onset_of_direct_absorption_at_10_per_μm_eV": 3.93, "direct_absorption_at_589_nm_per_μm": 0, "efficiency_of_an_ideal_solar_cell_0.5_μm_thick_by_direct_absorption_percent": 0.4}, "ground_state": {"method": "r²SCAN+rVV10", "program": "dft", "energy_above_hull_meV_per_atom": 314, "magnetic_order": "none"}, "notes_on_the_results": {"notes": ["Every transition is moved up by 0.73 eV, which makes the least direct gap 3.71 eV, as in HSE06. That is also its band gap, to within 0.02 eV.", "The transition across r²SCAN+rVV10's least direct gap, at the zone-boundary point k = (0.5, 0, 0), is forbidden or nearly so: its Kane energy 2|p|²/m is under 0.01 eV. The first transition at that point whose mean Kane energy is 1 eV or more lies 0.39 eV higher.", "Some polarisation reaches 1 per μm at 3.75 eV, and at 3.95 eV all of them do, a spread of 0.20 eV. The first polarisation lies at 36° from a and the last at 50° from b, 90° apart.", "Up to 11 eV, the mean ε₂, smoothed by 0.1 eV, has peaks of 7.6 at 4.2 eV, 3.0 at 5.4 eV, 3.6 at 7.8 eV and 2.6 at 10.1 eV.", "The remaining notes are on the crystal's structure and ground state.", "Its volume ends 7% smaller than in the measured structure from which it began. The calculation leaves out thermal and zero-point expansion."]}, "run_times": {"this_property": ["HSE06 single point with band energies (56 atoms, 16 k-points, bands at 5 k-points): 45 s on 32 vCPUs (Intel Xeon).", "r²SCAN+rVV10 single point with independent-particle optics (56 atoms, 30 k-points, 230 bands, k·p interpolation between the k-points): 50 s on 16 vCPUs (Intel Xeon).", "r²SCAN+rVV10 single point with independent-particle optics (56 atoms, 30 k-points, 1 k-point for the optics, 81 empty bands): 34 s on 16 vCPUs (Intel Xeon).", "Together these used 46 vCPU-minutes."]}}